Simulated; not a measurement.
{"formula": "Rb4Au2O", "space_group": "I4/mmm", "property": "spin–orbit splittings at the band edges", "method": {"name": "r²SCAN with spin–orbit coupling", "program": "dft", "known_error": "In our tests on 11 semiconductors with no atom heavier than tellurium, r²SCAN's split-off energies were typically 5% under the measured ones (in Carrier and Wei, arXiv:cond-mat/0403409), while its gaps are usually too narrow, and its spin splittings have had only one test against measurement (Sakano et al., arXiv:1205.3005)."}, "notes": ["The bands, and so the gap, were made self-consistent with spin–orbit coupling, with no atom moved.", "The crystal has an inversion, which with time reversal keeps every level twofold, so no band's spins are split.", "Coordinates of k are in the reciprocal axes of the conventional cell.", "The remaining notes are on the crystal's structure and ground state.", "In an intermetallic compound, boride, carbide or silicide of a transition metal, the gap in r²SCAN can be too wide as well as too narrow."], "values": {"r²SCAN_gap_without_the_coupling_eV": 0.56, "r²SCAN_gap_with_the_coupling_eV": 0.51, "valence_top_at": "zone-boundary point k = (0, 0, 1)", "conduction_bottom_at": "near k = (0.53, 0, 0.03)", "valence_spin_splitting_meV": 0, "valence_spin_splitting_coefficient_α_eV_Å": 0, "conduction_spin_splitting_meV": 0, "conduction_spin_splitting_coefficient_α_eV_Å": 0}, "structure": {"cell": {"a": 5.478, "c": 17.281}, "sites": [["Rb", "4c", 0, 0.5, 0], ["Rb", "4e", 0, 0, 0.1553], ["Au", "4e", 0, 0, 0.3589], ["O", "2a", 0, 0, 0]], "relaxed_in": "r²SCAN", "starting_structure": "a calculated one, made by putting other elements into a structure from the Materials Project or the Crystallography Open Database and relaxing it with the learned potential PET-OMat"}, "ground_state": {"method": "r²SCAN", "program": "dft", "energy_above_hull_meV_per_atom": 24, "magnetic_order": "none"}, "notes_on_the_results": {"notes": ["Without the coupling, neither edge is a threefold level that lies clear of the other bands, so no split-off energy is given."]}, "run_times": {"this_property": ["r²SCAN+SOC single point with band energies (7 atoms, 75 k-points, with a search for the band edges over many further k-points): 12 s on 16 vCPUs (Intel Xeon)."]}}